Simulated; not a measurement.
{"formula": "Be2SiO4", "space_group": "R-3", "property": "a first look at the mean thermal expansion and, from orthorhombic up, each axis's", "method": {"name": "quasi-harmonic phonons in a learned potential, starting from the crystal as relaxed in r²SCAN", "program": "the learned potential PET-OMat", "settings": {"potential": "PET-OMat"}, "run_in": "PET-OMat", "by_quantity": ["bulk modulus: PET-OMat, Reuss's bound at 300 K, on a structure that the potential relaxed and DFT didn't", "Grüneisen parameter: PET-OMat, quasi-harmonic to first order, on a structure that the potential relaxed and DFT didn't, at 300 K", "heat capacity: PET-OMat, quasi-harmonic to first order, at constant pressure, on a structure that the potential relaxed and DFT didn't, at 300 K", "linear thermal expansion: PET-OMat, quasi-harmonic to first order, on a structure that the potential relaxed and DFT didn't, at 300 K; a mean over directions", "mean linear thermal expansion: PET-OMat, quasi-harmonic to first order, on a structure that the potential relaxed and DFT didn't; a mean over directions"], "in_general": "The potential, not DFT, relaxes the crystal, whose phonons are calculated with it pulled and pushed. Grüneisen's relation gives the expansion, at the volume of 0 K. A potential's phonons can change erratically with strain. Which axis expands most is often wrong. The potential gives the forces and stresses. Our own scripts relax the crystal and take its compliance and force constants by finite differences, phonopy interpolates those, and the scripts sum over the modes.", "caveats": ["This first-order formula was chosen here over the full quasi-harmonic one because it matched measured expansions better, and this crystal may have been among those compared."]}, "caution": "Some of these results are doubtful; see the notes after them.", "values": {"mean_linear_thermal_expansion_at_300_K_by_a_learned_potential_in_10⁻⁶/K": 3.0, "mean_linear_thermal_expansion_from_300_to_1000_K_by_a_learned_potential_in_10⁻⁶/K": 5.6, "mean_Grüneisen_parameter_at_300_K_by_a_learned_potential": 0.59, "thermal_pressure_coefficient_at_300_K_by_a_learned_potential_in_MPa/K": 1.53, "Reuss_bulk_modulus_at_300_K_by_a_learned_potential_in_GPa": "168.9 (and 175.3 at 0 K without vibrations)", "heat_capacity_at_constant_pressure_at_300_K_by_a_learned_potential_in_J/(K·mol_of_atoms)": 14.2, "thermal_expansion_along_a_at_300_K_by_a_learned_potential_in_10⁻⁶/K": 2.9, "thermal_expansion_along_b_at_300_K_by_a_learned_potential_in_10⁻⁶/K": 2.9, "thermal_expansion_along_c_at_300_K_by_a_learned_potential_in_10⁻⁶/K": 3.3}, "structure": {"cell": {"a": 12.465, "c": 8.241}, "sites": [["Be", "18f", 0.0156, 0.21, 0.4156], ["Be", "18f", 0.0174, 0.2117, 0.0844], ["Si", "18f", 0.0159, 0.2115, 0.7499], ["O", "18f", 0, 0.6671, 0.5834], ["O", "18f", 0.0868, 0.2089, 0.5847], ["O", "18f", 0.0881, 0.2095, 0.2498], ["O", "18f", 0.0877, 0.2098, 0.9152]], "relaxed_in": "r²SCAN", "starting_structure": "a measured one from the Crystallography Open Database"}, "notes_on_the_results": {"notes": ["Thermal expansion, quasi-harmonic to first order, in the learned potential PET-OMat, which learned PBE. The potential itself relaxed the crystal, to 9.06 Å³ per atom, and every value here is for that structure, which DFT didn't relax. The phonons are on a dense mesh, with the crystal pulled and pushed a little. The axes are those of its cell in R-3, with a = 12.58 and c = 8.32 Å. The values along them are very unsure: the length of our pulls alone can part two equivalent directions by 10 × 10⁻⁶/K, as it did when hcp Zr was treated as orthorhombic. It leaves out electrons, spins, defects, melting and other changes of phase, and any anharmonicity beyond the modes' shift with strain.", "At 300 K the mean linear coefficient is 3.0 × 10⁻⁶/K: 2.9 across c and 3.3 along c. The mean coefficient is 0.0 at 100 K, 1.2 at 200 K, 4.3 at 400 K, 5.1 at 500 K, 6.1 at 700 K, 6.6 at 1000 K and 6.9 at 1300 K, and averages 5.6 from 300 to 1000 K. The modes and the stiffness are kept as at 0 K, so a real crystal's coefficient usually rises further when hot.", "At 300 K the coefficient is the mean Grüneisen parameter, 0.59, times the heat capacity, 2.57 J/(K cm³), over three times the bulk modulus, 169.3 GPa by Reuss's bound, all at the volume that zero-point motion gives at 0 K. The first two multiply to the thermal pressure coefficient, by which the pressure rises at fixed volume: 1.53 MPa/K.", "The lowest third of the modes, at 286 cm⁻¹ on average and with 70% of their kinetic energy on O, have a Grüneisen parameter of 0.03, and add 0.1 × 10⁻⁶/K to the mean coefficient. For the middle third (573 cm⁻¹, 52% on O) those are 1.10 and 1.8, and for the highest (846 cm⁻¹, 50% on O) 1.25 and 1.1.", "If the cell were held, the thermal pressure would grow by 1.47 across c and 1.64 along c, in MPa/K. The compliances that turn that into strain, at the volume of 0 K, are S₁₁ + S₁₂ = 2.63, S₁₃ = −0.61 and S₃₃ = 3.08 per TPa.", "Zero-point motion changes the static crystal's volume by +1.12%, and warming to 300 K by a further +0.08%. That takes the bulk modulus from the static crystal's 175.3 GPa to 168.9. The heat capacity at 300 K is 14.2 J/(K·mol of atoms) at constant volume, and 14.2 at constant pressure."], "on_the_method": {"caveats": ["The phonons are on a dense mesh, with the crystal pulled and pushed a little. The axes are those of its cell in R-3, with a = 12.58 and c = 8.32 Å. The values along them are very unsure: the length of our pulls alone can part two equivalent directions by 10 × 10⁻⁶/K, as it did when hcp Zr was treated as orthorhombic. It leaves out electrons, spins, defects, melting and other changes of phase, and any anharmonicity beyond the modes' shift with strain."]}}, "run_times": {"this_calculation": ["The learned potential PET-OMat, relaxation (42 atoms): 21 s on 4 vCPUs (AMD EPYC).", "The learned potential PET-OMat, relaxation, and quasi-harmonic phonons in supercells (42-atom unit cell): 4.2 min on 16 vCPUs (AMD EPYC).", "Together these used 68 vCPU-minutes."]}}